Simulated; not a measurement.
{"formula": "Ti3V2B6", "space_group": "Cmmm", "property": "relaxed structure and formation energy", "method": {"name": "r²SCAN", "program": "dft", "known_error": "On alloys and other crystals with few anions or none in our tests, it missed measured formation enthalpies by 0.05 eV per atom and volumes by 1.5% on average. Its competing phases and elements may have used any of our builds. Put on one zero, their energies agreed within 0.13 meV per atom in nine of ten, but about one magnetic run in fifty ended in another state."}, "notes": ["A learned potential took the relaxation's first steps, and DFT finished it. No distortion of lower symmetry was looked for, except any that an order of spins or orbitals brings, so the crystal may be unstable against one.", "The hull is built from a list of measured and predicted phases of these elements, in the same method. Most of those were relaxed by a learned potential and then loosely by DFT, which in a few left the potential's cell as it was.", "In our tests the cohesive energies of 22 transition metals missed by 0.4 eV per atom on average, and a compound carries its elements' errors in proportion.", "The states at the Fermi level are averaged over about 0.1 eV.", "A label such as Ti1 counts that element's sites, in the structure's order.", "The formation energy is relative to ω-Ti (lower in r²SCAN than its usual form), bcc V and α-rhombohedral B.", "Our list of phases has no other structure of this formula, so none was compared."], "structure": {"cell": {"a": 3.008, "b": 21.74, "c": 3.162}, "sites": [["Ti", "2a", 0, 0, 0], ["Ti", "4i", 0, 0.3821, 0], ["V", "4j", 0, 0.1966, 0.5], ["B", "4i", 0, 0.2728, 0], ["B", "4j", 0, 0.0833, 0.5], ["B", "4j", 0, 0.4595, 0.5]], "relaxed_in": "r²SCAN", "before_relaxation": {"source": "a calculated one from the Open Quantum Materials Database", "space_group": "Cmmm", "cell": {"a": 3.01, "b": 21.781, "c": 3.163}, "sites": [["Ti", "2a", 0, 0, 0], ["Ti", "4i", 0, 0.3818, 0], ["V", "4j", 0, 0.1962, 0.5], ["B", "4i", 0, 0.2725, 0], ["B", "4j", 0, 0.083, 0.5], ["B", "4j", 0, 0.4595, 0.5]]}}, "values": {"formation_energy_eV_per_atom": -0.955, "energy_above_hull_meV_per_atom": 11, "cohesive_energy_eV_per_atom": 6.46, "band_gap_eV": 0.0, "states_at_fermi_level_per_eV_per_atom": 0.4, "unenhanced_sommerfeld_coefficient_mJ_per_K2_per_mol_of_atoms": 0.94, "density_g_per_cm3": 4.98, "volume_Å3_per_atom": 9.4, "magnetic_order": "none", "dimensions_of_bonding": 3, "is_polar": false, "nearest_neighbours_Å": {"B–B": 1.76, "V–B": 2.28, "Ti–B": 2.31}, "neighbours": {"Ti1": "12 B (8 at 2.35 and 4 at 2.40 Å) and 8 Ti (4 at 2.97, 2 at 3.01 and 2 at 3.16 Å)", "Ti2": "7 B (6 at 2.31 and 1 at 2.38 Å), 4 V at 2.77 Å and 6 Ti (2 at 2.97, 2 at 3.01 and 2 at 3.16 Å)", "V": "7 B (4 at 2.28, 2 at 2.29 and 1 at 2.46 Å), 6 V (2 at 2.77, 2 at 3.01 and 2 at 3.16 Å) and 4 Ti at 2.77 Å", "B1": "2 B at 1.80 Å (113° apart), 6 V (4 at 2.28 and 2 at 2.29 Å) and 1 Ti at 2.38 Å", "B2": "2 B at 1.77 Å (117° apart), 6 Ti (4 at 2.31 and 2 at 2.40 Å) and 1 V at 2.46 Å", "B3": "3 B (1 at 1.76 and 2 at 1.77 Å) and 6 Ti (2 at 2.31 and 4 at 2.35 Å)"}, "lowest_mixture_of_other_formulas": [{"formula": "Ti3B4", "space_group": "Immm", "share_of_atoms": 0.424, "formation_energy_eV_per_atom": -0.993, "structure_is_from": "the Materials Project"}, {"formula": "V3B2", "space_group": "P4/mbm", "share_of_atoms": 0.303, "formation_energy_eV_per_atom": -0.796, "structure_is_from": "the Materials Project"}, {"formula": "TiB2", "space_group": "P6/mmm", "share_of_atoms": 0.273, "formation_energy_eV_per_atom": -1.115, "structure_is_from": "the Materials Project"}], "energy_above_that_mixture_meV_per_atom": 11}, "notes_on_the_results": {"notes": ["The relaxed crystal is itself among the listed phases, one from OQMD.", "No lower state came from starting with parallel or opposed spins."]}, "run_times": {"relaxation_and_ground_state": ["The learned potential PET-OMat, first guess at the structure, which DFT may not use (11 atoms): 10 s on 4 vCPUs (AMD EPYC).", "r²SCAN single point, 4 runs (11 atoms): from 10 s (480 k-points, light settings) to 23 s (960 k-points) on 4 vCPUs (AMD EPYC), summing to 58 s.", "r²SCAN single point, 8 runs (spin-polarised, light settings): from 7 s (11 atoms, 495 k-points) to 19 s (22 atoms, 240 k-points) on 16 vCPUs (AMD EPYC), summing to 91 s.", "r²SCAN relaxation (11 atoms, 480 k-points, 6 steps): 11 s on 16 vCPUs (AMD EPYC).", "r²SCAN single point with band energies (11 atoms, 585 k-points, bands at 463 k-points): 10 s on 16 vCPUs (AMD EPYC).", "Together these used 34 vCPU-minutes."]}}